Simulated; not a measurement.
{"formula": "Cs8Au3Br4Cl", "space_group": "R-3m", "property": "relaxed structure and formation energy", "method": {"name": "r²SCAN+rVV10", "program": "our DFT code"}, "notes": ["A learned potential took the relaxation's first steps, and DFT finished it. No distortion of lower symmetry was looked for, except any that an order of spins or orbitals brings, so the crystal may be unstable against one.", "The values with spin–orbit coupling rest on a further run, with no atom moved. All the others leave it out. In our tests on six compounds, our DFT code and VASP differed by 0.01 eV per atom on average in the coupling's effect on the formation energy.", "The hull is built from a list of measured and predicted phases of these elements, in the same method. Most of those were relaxed by a learned potential and then loosely by DFT, which in a few left the potential's cell as it was.", "In our tests the cohesive energies of 22 transition metals missed by 0.4 eV per atom on average, and a compound carries its elements' errors in proportion.", "A label such as Cs1 counts that element's sites, in the structure's order.", "The formation energy is relative to bcc Cs, fcc Au, solid Br₂ and Cl₂ molecules.", "Our list of phases has no other structure of this formula, so none was compared.", "In our tests on compounds of Rh, Ir, Pd, Pt or Au with oxygen or a halogen, the gap in r²SCAN+rVV10 was typically 30 to 50% narrower than HSE06's, which may itself be too wide."], "caution": "Some of these results are doubtful; see the notes after them.", "values": {"formation_energy_eV_per_atom": -1.373, "energy_above_hull_meV_per_atom": 70, "cohesive_energy_eV_per_atom": 2.93, "band_gap_eV": 3.35, "density_g_per_cm3": 4.55, "volume_Å3_per_atom": 45.8, "magnetic_order": "none", "formation_energy_with_spin_orbit_eV_per_atom": -1.348, "band_gap_with_spin_orbit_eV": 3.3, "dimensions_of_bonding": 3, "is_polar": false, "nearest_neighbours_Å": {"Cs–Cl": 3.52, "Cs–Au": 3.57, "Cs–Br": 3.58}, "neighbours": {"Cs1": "3 Au at 3.57 Å and 3 Br at 3.58 Å", "Cs2": "1 Cl at 3.52 Å, 2 Au at 3.57 Å and 3 Br (2 at 3.59 and 1 at 3.64 Å) [CsClBr₃, with angles of 89, 90, 91 and 180°]", "Au": "6 Cs at 3.57 Å [octahedron]", "Br1": "6 Cs at 3.64 Å [BrCs₆ octahedron]", "Br2": "6 Cs (2 at 3.58 and 4 at 3.59 Å) [BrCs₆ octahedron]", "Cl": "6 Cs at 3.52 Å [ClCs₆ octahedron]"}, "lowest_mixture_of_other_formulas": [{"formula": "CsBr", "space_group": "Pm-3m", "share_of_atoms": 0.5, "formation_energy_eV_per_atom": -2.06, "structure_is_from": "the Materials Project"}, {"formula": "CsAu", "space_group": "Cmcm", "share_of_atoms": 0.375, "formation_energy_eV_per_atom": -0.321, "structure_is_from": "Alexandria"}, {"formula": "CsCl", "space_group": "Pm-3m", "share_of_atoms": 0.125, "formation_energy_eV_per_atom": -2.341, "structure_is_from": "the Materials Project"}], "energy_above_that_mixture_meV_per_atom": 70}, "structure": {"cell": {"a": 10.102, "c": 24.875}, "sites": [["Cs", "6c", 0, 0, 0.2498], ["Cs", "18h", 0.1642, 0.8358, 0.5816], ["Au", "9d", 0.5, 0, 0.5], ["Br", "3a", 0, 0, 0], ["Br", "9e", 0.5, 0, 0], ["Cl", "3b", 0, 0, 0.5]], "relaxed_in": "r²SCAN+rVV10", "before_relaxation": {"source": "a calculated one from the Alexandria database", "space_group": "R-3m", "cell": {"a": 10.397, "c": 25.582}, "sites": [["Cs", "6c", 0, 0, 0.251], ["Cs", "18h", 0.1637, 0.8363, 0.5825], ["Au", "9d", 0.5, 0, 0.5], ["Br", "3a", 0, 0, 0], ["Br", "9e", 0.5, 0, 0], ["Cl", "3b", 0, 0, 0.5]]}}, "notes_on_the_results": {"notes": ["The CsAu in the mixture lies 4 meV per atom below a measured form, which is in space group Pm-3m (COD 1517937).", "No moments survive from a start with parallel spins.", "Whether the band gap is direct is left open, since the calculated cell is nearly 4 copies of a smaller one, whose bands it folds together."], "on_the_method": {"known_error": "On compounds with a large volume per atom in our tests, it missed measured formation enthalpies by 0.06 eV per atom and volumes by 1.7% on average. Its competing phases and elements may have used any of our builds. Put on one zero, their energies agreed within 0.13 meV per atom in nine of ten, but about one magnetic run in fifty ended in another state."}}, "run_times": {"relaxation_and_ground_state": ["The learned potential PET-MAD, first guess at the structure, which DFT may not use (16 atoms): 10 s on 4 vCPUs (AMD EPYC).", "Our DFT code, r²SCAN+rVV10 single point, 2 runs (16 atoms): 17 s (2×2×2 k-mesh) and 24 s (16 k-points, spin-polarised) on 4 vCPUs (Intel Xeon).", "Our DFT code, r²SCAN+rVV10 relaxation, 2 runs (16 atoms): 20 s (16 k-points, 6 steps) and 20 s (4×4×4 k-mesh, 2 steps) on 16 vCPUs (Intel Xeon).", "Our DFT code, r²SCAN+rVV10 single point with band energies (16 atoms, 16 k-points, bands at 13 k-points): 14 s on 16 vCPUs (Intel Xeon).", "Our DFT code, r²SCAN+rVV10 single point with band energies (16 atoms, 16 k-points, bands at 8 k-points): 29 s on 4 vCPUs (Intel Xeon).", "Our DFT code, r²SCAN+rVV10+SOC single point with band energies (16 atoms, 2×2×2 k-mesh, bands at 7 k-points): 27 s on 16 vCPUs (Intel Xeon).", "Together these used 27 vCPU-minutes."]}}